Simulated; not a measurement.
{"material": "amorphous Ga₀.₇Zr₀.₃O₁.₆₅ on Si", "family": "amorphous insulators on silicon, germanium and other cubic channels", "design": {"channel": "Si", "host": "Ga", "guest": "Zr", "share": 0.3, "nitrogen": 0}, "what": "one cell of amorphous Ga₀.₇Zr₀.₃O₁.₆₅", "formula": "Ga30Zr13O71", "method": "Quenched from the melt with the learned potential PET-MAD, which also gave the vibrations, and relaxed with its cell in r²SCAN (our DFT code). The gap with vibrations is from one snapshot, so its difference from the gap at rest is noisy. A gap is at Γ. It passes over one filled level for every 20 anions, and up to as many empty ones that are spread over fewer than ten atoms. The optical permittivity is from r²SCAN in VASP.", "check_against_measurements": {"summary": "This method failed its check, against internal photoemission from one group on 12 channels and photoemission from seven groups on silicon. Between channels, a change in the insulator's conduction edge over the channel's valence edge was 0.68 eV off (root mean square), where 0.5 was allowed and predicting no change gives 0.70. A change of insulator was 0.69 eV off for electrons, against 0.64, and 0.87 for holes, against 0.92. Without silica, both were about twice as far off as predicting no change. Against internal photoemission, the conduction edges of insulators other than silica lay 0.5 eV too low on silicon, on average, and 0.5 eV too high on germanium. Barriers for holes were 0.7 eV too high on average, and Al₂O₃'s and HfO₂'s on silicon 0.9 to 2.3 eV too high. Nine of the alloy channels weren't compared, SiGe among them. The channel's gap, which the barrier for electrons subtracts, is unchecked, as are the density, the permittivity and the bonds.", "properties": {}}, "caveats": ["By our own rule, a cell is partly crystallised if its cations' strongest Bragg peak is over half a perfect crystal's. Glassy ones have 0.15 to 0.4 of it, and some lie between.", "The hybrid's gaps of these glasses can miss those of real films by about 2 eV either way. Silica's is 9.9 eV against a measured 8.9 (Afanas'ev and Stesmans, 2000)."], "quench_ps": 13.8, "partly_crystallised": false, "density_g_cm3": 4.81, "optical_permittivity_zz": 3.569, "gap_ev": {"r2scan": 3.469, "hse06": 4.586, "dielectric_dependent_pbe0": 5.627, "dielectric_dependent_pbe0_with_vibrations": 5.392}, "cations": {"Ga": {"anions_around": 4.333, "median_bond_angstrom": 1.873}, "Zr": {"anions_around": 6.231, "median_bond_angstrom": 2.151}}, "largest_force_left_ev_angstrom": 0.044, "structure_from_learned_potential": {"lattice_angstrom": [[11.535, 0.0, 0.0], [0.0, 11.535, 0.0], [0.0, 0.0, 11.535]], "sites_fractional": [["O", 0.1097, 0.756, 0.1591], ["O", 0.5827, 0.9765, 0.0288], ["O", 0.9907, 0.7474, 0.4855], ["O", 0.6392, 0.3789, 0.628], ["Ga", 0.2887, 0.3117, 0.7046], ["Ga", 0.1485, 0.5257, 0.5757], ["Ga", 0.6101, 0.0991, 0.121], ["Ga", 0.312, 0.6495, 0.4463], ["O", 0.6947, 0.8386, 0.7257], ["O", 0.9024, 0.711, 0.268], ["O", 0.377, 0.3541, 0.3989], ["Ga", 0.6863, 0.2143, 0.8792], ["O", 0.2861, 0.0851, 0.4515], ["O", 0.2465, 0.8892, 0.8545], ["O", 0.1108, 0.3135, 0.3985], ["Zr", 0.3028, 0.419, 0.0068], ["Ga", 0.0047, 0.6167, 0.8049], ["O", 0.7964, 0.6526, 0.06], ["O", 0.2251, 0.6735, 0.5906], ["Ga", 0.2504, 0.7752, 0.7263], ["O", 0.9644, 0.158, 0.3432], ["Ga", 0.5172, 0.8307, 0.6992], ["O", 0.1762, 0.0028, 0.2046], ["Ga", 0.7293, 0.6786, 0.7188], ["O", 0.9808, 0.4627, 0.8397], ["O", 0.203, 0.531, 0.4251], ["Ga", 0.6869, 0.6006, 0.1598], ["O", 0.7894, 0.4933, 0.2341], ["O", 0.4035, 0.7284, 0.7557], ["O", 0.2361, 0.2123, 0.2386], ["O", 0.1312, 0.7099, 0.815], ["O", 0.0004, 0.6366, 0.9926], ["O", 0.9116, 0.3938, 0.0354], ["Ga", 0.002, 0.3522, 0.7268], ["O", 0.084, 0.1142, 0.5531], ["O", 0.2517, 0.7806, 0.3822], ["O", 0.1315, 0.3477, 0.017], ["O", 0.2803, 0.1483, 0.7154], ["O", 0.9672, 0.1372, 0.0907], ["Ga", 0.1756, 0.4249, 0.3027], ["Zr", 0.9211, 0.7784, 0.1002], ["Ga", 0.8803, 0.0875, 0.2289], ["O", 0.6691, 0.2256, 0.0409], ["Zr", 0.1836, 0.7414, 0.9962], ["O", 0.4118, 0.3979, 0.6547], ["O", 0.9948, 0.9716, 0.7441], ["O", 0.925, 0.2882, 0.599], ["O", 0.7453, 0.0736, 0.8557], ["Ga", 0.136, 0.8169, 0.5015], ["O", 0.4959, 0.955, 0.7898], ["Zr", 0.6256, 0.6817, 0.4321], ["Ga", 0.9094, 0.8558, 0.3817], ["Zr", 0.5545, 0.4075, 0.7785], ["O", 0.9426, 0.494, 0.4291], ["O", 0.6432, 0.503, 0.4313], ["O", 0.5813, 0.3579, 0.2425], ["O", 0.7285, 0.3752, 0.8559], ["Ga", 0.9294, 0.5561, 0.2819], ["Ga", 0.5913, 0.3585, 0.0842], ["O", 0.9095, 0.9279, 0.2286], ["Zr", 0.4991, 0.4158, 0.4967], ["Ga", 0.0588, 0.4909, 0.0501], ["O", 0.7967, 0.3001, 0.4144], ["Ga", 0.9118, 0.6151, 0.5291], ["O", 0.7208, 0.1036, 0.2426], ["O", 0.2143, 0.8955, 0.619], ["O", 0.8213, 0.8762, 0.9995], ["Zr", 0.9353, 0.0902, 0.6372], ["O", 0.1556, 0.3896, 0.6625], ["O", 0.291, 0.4316, 0.1918], ["O", 0.14, 0.0998, 0.9344], ["Ga", 0.2879, 0.1497, 0.8838], ["Ga", 0.7181, 0.2605, 0.5546], ["O", 0.2108, 0.567, 0.0049], ["O", 0.5396, 0.2496, 0.8298], ["Ga", 0.2303, 0.0562, 0.5939], ["O", 0.3726, 0.0723, 0.9852], ["O", 0.9759, 0.2255, 0.8203], ["O", 0.5852, 0.2558, 0.4533], ["O", 0.4372, 0.3208, 0.0686], ["Ga", 0.9988, 0.259, 0.9774], ["Ga", 0.9562, 0.3093, 0.4365], ["Zr", 0.8154, 0.5053, 0.9438], ["Ga", 0.4933, 0.6487, 0.874], ["Ga", 0.0923, 0.0362, 0.0772], ["Ga", 0.5986, 0.1302, 0.3555], ["O", 0.7538, 0.118, 0.6126], ["O", 0.6463, 0.4982, 0.0372], ["O", 0.7624, 0.6441, 0.5684], ["Zr", 0.7068, 0.9372, 0.5455], ["Ga", 0.7067, 0.3981, 0.3298], ["O", 0.7489, 0.8192, 0.4185], ["O", 0.2959, 0.3082, 0.8647], ["Ga", 0.099, 0.96, 0.8546], ["O", 0.0097, 0.5667, 0.6441], ["O", 0.0572, 0.4941, 0.2124], ["O", 0.594, 0.0135, 0.454], ["O", 0.4961, 0.1309, 0.2314], ["O", 0.3403, 0.7871, 0.038], ["Ga", 0.1637, 0.8558, 0.2666], ["Zr", 0.6948, 0.9169, 0.9009], ["O", 0.5601, 0.804, 0.5509], ["O", 0.5628, 0.7776, 0.9301], ["O", 0.4554, 0.5984, 0.47], ["Zr", 0.1468, 0.1237, 0.358], ["O", 0.0576, 0.8929, 0.9984], ["O", 0.8458, 0.6439, 0.8177], ["Zr", 0.4236, 0.9146, 0.9485], ["Zr", 0.3894, 0.281, 0.2422], ["O", 0.4328, 0.5051, 0.9], ["O", 0.6043, 0.6792, 0.2631], ["O", 0.0802, 0.9239, 0.39], ["O", 0.8811, 0.9658, 0.5168], ["O", 0.61, 0.5895, 0.7741]]}, "structure_after_r2scan": {"lattice_angstrom": [[11.591, -0.171, 0.098], [-0.171, 11.281, -0.215], [0.098, -0.215, 11.66]], "sites_fractional": [["O", 0.1368, 0.7646, 0.1539], ["O", 0.5843, 0.9821, 0.0128], ["O", 0.9885, 0.7447, 0.4915], ["O", 0.6339, 0.3769, 0.6303], ["Ga", 0.2851, 0.3152, 0.7106], ["Ga", 0.1455, 0.5142, 0.5644], ["Ga", 0.6088, 0.1021, 0.1162], ["Ga", 0.3132, 0.6469, 0.4439], ["O", 0.711, 0.8475, 0.7234], ["O", 0.9241, 0.7115, 0.267], ["O", 0.3809, 0.3524, 0.3982], ["Ga", 0.688, 0.2199, 0.876], ["O", 0.2777, 0.0888, 0.4531], ["O", 0.2436, 0.8957, 0.8535], ["O", 0.1033, 0.3185, 0.418], ["Zr", 0.3063, 0.4208, 0.0126], ["Ga", 0.0014, 0.6177, 0.7924], ["O", 0.798, 0.659, 0.0666], ["O", 0.2198, 0.6707, 0.5856], ["Ga", 0.2494, 0.7772, 0.7214], ["O", 0.9591, 0.1591, 0.3445], ["Ga", 0.528, 0.8238, 0.7105], ["O", 0.1738, 0.014, 0.2121], ["Ga", 0.7281, 0.6791, 0.7248], ["O", 0.982, 0.4667, 0.8403], ["O", 0.2042, 0.5253, 0.4175], ["Ga", 0.691, 0.6001, 0.1664], ["O", 0.7904, 0.4932, 0.2371], ["O", 0.3972, 0.726, 0.7468], ["O", 0.2221, 0.2351, 0.2527], ["O", 0.1281, 0.7112, 0.8132], ["O", 0.0044, 0.6383, 0.0033], ["O", 0.914, 0.3906, 0.0302], ["Ga", 0.0015, 0.3536, 0.7255], ["O", 0.0783, 0.1153, 0.5627], ["O", 0.2543, 0.7804, 0.3838], ["O", 0.1337, 0.3431, 0.0188], ["O", 0.2756, 0.1483, 0.7178], ["O", 0.9661, 0.1356, 0.0925], ["Ga", 0.1748, 0.4072, 0.2975], ["Zr", 0.9265, 0.7838, 0.1026], ["Ga", 0.8763, 0.0879, 0.2273], ["O", 0.6708, 0.2285, 0.0372], ["Zr", 0.1878, 0.7396, 0.9894], ["O", 0.4108, 0.4003, 0.661], ["O", 0.9872, 0.968, 0.7519], ["O", 0.9182, 0.2879, 0.6026], ["O", 0.7604, 0.0833, 0.8518], ["Ga", 0.1355, 0.8103, 0.5013], ["O", 0.4823, 0.9671, 0.7695], ["Zr", 0.6272, 0.677, 0.4376], ["Ga", 0.915, 0.8539, 0.3856], ["Zr", 0.5527, 0.4116, 0.7824], ["O", 0.935, 0.4902, 0.426], ["O", 0.6421, 0.4969, 0.4348], ["O", 0.5809, 0.3553, 0.2415], ["O", 0.7309, 0.3829, 0.8527], ["Ga", 0.9353, 0.5526, 0.282], ["Ga", 0.5904, 0.3594, 0.0839], ["O", 0.9099, 0.9282, 0.2331], ["Zr", 0.4969, 0.4135, 0.5033], ["Ga", 0.0603, 0.4883, 0.0517], ["O", 0.788, 0.2947, 0.4168], ["Ga", 0.9069, 0.6109, 0.5321], ["O", 0.7175, 0.1055, 0.2346], ["O", 0.2067, 0.896, 0.6208], ["O", 0.8271, 0.8833, 0.0052], ["Zr", 0.9303, 0.0915, 0.6506], ["O", 0.1562, 0.3905, 0.6656], ["O", 0.2986, 0.4372, 0.1928], ["O", 0.1353, 0.1041, 0.9391], ["Ga", 0.2846, 0.1498, 0.883], ["Ga", 0.7071, 0.2544, 0.5543], ["O", 0.2094, 0.5651, 0.0025], ["O", 0.5419, 0.2494, 0.8324], ["Ga", 0.2234, 0.0569, 0.5949], ["O", 0.3661, 0.0758, 0.9851], ["O", 0.9806, 0.2225, 0.8149], ["O", 0.5759, 0.2467, 0.4551], ["O", 0.4376, 0.3175, 0.0692], ["Ga", 0.0031, 0.2506, 0.9738], ["Ga", 0.9459, 0.3098, 0.4422], ["Zr", 0.8215, 0.5079, 0.9476], ["Ga", 0.4686, 0.6611, 0.8799], ["Ga", 0.0945, 0.0398, 0.0835], ["Ga", 0.5935, 0.1225, 0.3501], ["O", 0.747, 0.116, 0.6168], ["O", 0.6505, 0.4995, 0.0399], ["O", 0.7601, 0.6377, 0.5755], ["Zr", 0.7078, 0.9377, 0.5446], ["Ga", 0.7066, 0.3931, 0.3298], ["O", 0.757, 0.8085, 0.4215], ["O", 0.2992, 0.3106, 0.8672], ["Ga", 0.0936, 0.958, 0.8567], ["O", 0.0066, 0.5557, 0.6378], ["O", 0.0592, 0.4821, 0.213], ["O", 0.6044, 0.0015, 0.4394], ["O", 0.4918, 0.1258, 0.2275], ["O", 0.3633, 0.7584, 0.9849], ["Ga", 0.1738, 0.862, 0.2722], ["Zr", 0.7133, 0.9231, 0.8987], ["O", 0.5685, 0.8012, 0.5596], ["O", 0.5679, 0.7951, 0.8868], ["O", 0.4537, 0.5965, 0.4735], ["Zr", 0.1377, 0.1294, 0.3702], ["O", 0.0605, 0.8916, 0.0012], ["O", 0.8461, 0.6469, 0.8205], ["Zr", 0.427, 0.926, 0.924], ["Zr", 0.3905, 0.2827, 0.2409], ["O", 0.434, 0.5064, 0.9083], ["O", 0.6041, 0.6749, 0.2702], ["O", 0.0816, 0.9213, 0.3934], ["O", 0.8827, 0.9676, 0.5212], ["O", 0.6002, 0.5953, 0.7744]]}, "run_times": ["r²SCAN and HSE06 on the channel's crystal in our DFT code (8 atoms): 26 s on 16 vCPUs (Intel Xeon).", "melt, quench and vibrations of the glass with PET-MAD, 6 runs (114 atoms): 2,698 to 2,878 s each on 4 vCPUs (AMD EPYC).", "r²SCAN relaxation of the glass in our DFT code, 6 runs (114 atoms): 90 to 799 s each on 16 vCPUs (AMD EPYC, Intel Xeon).", "levels of the glass in our DFT code, once with HSE06 and twice with dielectric-dependent PBE0, 6 runs (114 atoms): 331 to 737 s each on 16 vCPUs (AMD EPYC, Intel Xeon).", "melt and quench of the insulator on the channel with PET-MAD, 10 runs (226 atoms): 751 to 1,454 s each on 16 vCPUs (AMD EPYC, Intel Xeon).", "r²SCAN relaxation of the stack in our DFT code, 10 runs (226 atoms): 210 to 406 s each on 16 vCPUs (AMD EPYC, Intel Xeon)."]}